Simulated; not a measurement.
{"formula": "SrGeOSe2", "space_group": "P2_12_12_1", "property": "phonon spectrum", "method": {"name": "harmonic phonons by finite displacements in r²SCAN", "program": "The DFT code for the forces and phonopy 4.13 for the interpolation, with our own scripts for the force constants and sums", "known_error": "In our tests of r²SCAN on insulators without moments, the highest optical frequency at Γ, without any longitudinal shift, was typically 1.3% from the measured one (91 crystals) and the entropy at 298 K 1.2% (62), with nine in ten within about 6 and 4%, but one soft polar mode was 30% too low."}, "notes": ["The force constants are from frozen waves at 9 distinct wavevectors, on a superlattice that is at least 18 Å across.", "The LO–TO splitting is from Born charges and ε∞ found by perturbation theory with r²SCAN.", "The optical frequencies at Γ are without the shift of the longitudinal modes.", "The sums over the modes are given whether or not the crystal survives to each temperature, and leave out anharmonicity and thermal expansion.", "An instability between the calculated wavevectors could be missed, as could a weak one to a uniform strain.", "The Debye temperature is that of a Debye spectrum with the same mean frequency, and can lie far from the usual one, which rests on the sound waves.", "The dispersion's lines are in the reciprocal axes of the conventional cell, and run from Γ up to the wave that doubles the primitive cell. A point with * is interpolated, which is least sure for the lowest branches, and can make a real mode imaginary. At ζ = 0 the longitudinal modes have their shift for that direction.", "Wavevectors q are in the reciprocal axes of the conventional cell.", "The remaining notes are on the crystal's structure and ground state.", "The gap in r²SCAN is typically 20 to 30% too narrow, by our tests."], "values": {"has_imaginary_modes": false, "highest_frequency_cm-1": 802, "optical_frequencies_at_gamma_cm-1": [31, 42, 49, 52, 54, 56, 61, 65, 78, 79, 81, 91, 92, 93, 93, 97, 100, 104, 104, 107, 110, 110, 121, 122, 127, 130, 131, 137, 139, 140, 159, 159, 160, 185, 186, 190, 193, 250, 251, 254, 258, 319, 320, 320, 323, 328, 333, 335, 343, 499, 500, 524, 532, 712, 713, 778, 786], "highest_longitudinal_frequency_at_gamma_cm-1": 802, "frequencies_at_zone_boundary_cm-1": {"q = (0, 0, 1/2)": [27, 27, 29, 29, 33, 33, 52, 52, 57, 57, 71, 71, 82, 82, 86, 86, 96, 96, 105, 105, 107, 107, 110, 110, 114, 114, 124, 124, 130, 130, 137, 137, 153, 153, 164, 164, 186, 186, 191, 191, 251, 251, 259, 259, 320, 320, 322, 322, 331, 331, 345, 345, 499, 499, 533, 533, 712, 712, 790, 790], "q = (0, 1/2, 0)": [28, 28, 38, 38, 47, 47, 51, 51, 64, 64, 73, 73, 81, 81, 84, 84, 92, 92, 94, 94, 108, 108, 114, 114, 121, 121, 123, 123, 135, 135, 140, 140, 146, 146, 159, 159, 187, 187, 190, 190, 253, 253, 256, 256, 320, 320, 325, 325, 334, 334, 341, 341, 500, 500, 542, 542, 713, 713, 794, 794], "q = (0, 1/2, 1/2)": [29, 29, 37, 37, 41, 41, 53, 53, 66, 66, 74, 74, 84, 84, 87, 87, 87, 87, 102, 102, 103, 103, 112, 112, 121, 121, 123, 123, 130, 130, 144, 144, 144, 144, 160, 160, 187, 187, 191, 191, 252, 252, 256, 256, 320, 320, 327, 327, 330, 330, 342, 342, 500, 500, 542, 542, 713, 713, 795, 795], "q = (1/2, 0, 0)": [40, 40, 43, 43, 57, 57, 63, 63, 74, 74, 86, 86, 86, 86, 91, 91, 96, 96, 104, 104, 107, 107, 112, 112, 121, 121, 125, 125, 132, 132, 139, 139, 147, 147, 154, 154, 192, 192, 193, 193, 242, 242, 243, 243, 317, 317, 319, 319, 335, 335, 340, 340, 507, 507, 507, 507, 757, 757, 762, 762], "q = (1/2, 0, 1/2)": [40, 40, 46, 46, 56, 56, 58, 58, 76, 76, 81, 81, 90, 90, 91, 91, 99, 99, 101, 101, 110, 110, 112, 112, 122, 122, 123, 123, 132, 132, 140, 140, 147, 147, 153, 153, 192, 192, 193, 193, 242, 242, 242, 242, 317, 317, 318, 318, 335, 335, 340, 340, 506, 506, 508, 508, 758, 758, 761, 761], "q = (1/2, 1/2, 0)": [45, 45, 47, 47, 58, 58, 62, 62, 76, 76, 78, 78, 88, 88, 88, 88, 101, 101, 102, 102, 110, 110, 118, 118, 124, 124, 124, 124, 131, 131, 133, 133, 148, 148, 151, 151, 193, 193, 193, 193, 243, 243, 243, 243, 317, 317, 317, 317, 335, 335, 339, 339, 508, 508, 508, 508, 757, 757, 759, 759], "q = (1/2, 1/2, 1/2)": [46, 46, 46, 46, 59, 59, 59, 59, 77, 77, 77, 77, 90, 90, 90, 90, 100, 100, 100, 100, 116, 116, 116, 116, 123, 123, 123, 123, 132, 132, 132, 132, 150, 150, 150, 150, 193, 193, 193, 193, 243, 243, 243, 243, 317, 317, 317, 317, 337, 337, 337, 337, 508, 508, 508, 508, 758, 758, 758, 758]}, "dispersion_cm-1": {"(ζ, 0, 0)": {"ζ = 0": [0, 0, 0, 31, 42, 49, 52, 54, 56, 61, 65, 78, 81, 83, 91, 93, 93, 96, 97, 100, 104, 104, 107, 110, 118, 121, 122, 127, 131, 136, 137, 139, 141, 159, 159, 160, 185, 189, 193, 208, 250, 251, 254, 258, 319, 320, 321, 323, 328, 333, 335, 347, 499, 500, 524, 532, 712, 745, 778, 786], "ζ = 1/4*": [30, 38, 41, 42, 47, 48, 51, 55, 62, 72, 77, 81, 86, 89, 91, 92, 94, 96, 98, 100, 105, 110, 112, 113, 117, 117, 119, 129, 129, 130, 134, 135, 144, 155, 159, 162, 173, 180, 218, 225, 230, 232, 252, 253, 318, 319, 319, 319, 331, 334, 338, 344, 500, 501, 518, 522, 731, 749, 773, 777], "ζ = 1/2": [40, 40, 43, 43, 57, 57, 63, 63, 74, 74, 86, 86, 86, 86, 91, 91, 96, 96, 104, 104, 107, 107, 112, 112, 121, 121, 125, 125, 132, 132, 139, 139, 147, 147, 154, 154, 192, 192, 193, 193, 242, 242, 243, 243, 317, 317, 319, 319, 335, 335, 340, 340, 507, 507, 507, 507, 757, 757, 762, 762]}, "(0, ζ, 0)": {"ζ = 0": [0, 0, 0, 35, 42, 49, 52, 53, 56, 61, 65, 79, 81, 81, 91, 93, 93, 93, 97, 100, 104, 104, 108, 110, 111, 121, 123, 127, 130, 131, 138, 140, 156, 159, 159, 160, 185, 186, 190, 193, 250, 254, 255, 259, 319, 320, 320, 328, 333, 334, 341, 343, 499, 500, 524, 551, 712, 713, 778, 802], "ζ = 1/4*": [17, 23, 31, 36, 42, 51, 51, 54, 57, 62, 65, 76, 79, 83, 88, 89, 91, 95, 96, 97, 104, 108, 110, 114, 115, 121, 124, 126, 128, 132, 140, 140, 152, 154, 159, 160, 186, 186, 189, 192, 251, 254, 254, 258, 320, 320, 322, 327, 333, 334, 341, 342, 499, 500, 531, 549, 713, 713, 784, 800], "ζ = 1/2": [28, 28, 38, 38, 47, 47, 51, 51, 64, 64, 73, 73, 81, 81, 84, 84, 92, 92, 94, 94, 108, 108, 114, 114, 121, 121, 123, 123, 135, 135, 140, 140, 146, 146, 159, 159, 187, 187, 190, 190, 253, 253, 256, 256, 320, 320, 325, 325, 334, 334, 341, 341, 500, 500, 542, 542, 713, 713, 794, 794]}, "(0, 0, ζ)": {"ζ = 0": [0, 0, 0, 31, 43, 49, 52, 53, 56, 61, 65, 78, 79, 82, 91, 93, 93, 95, 100, 104, 104, 105, 107, 110, 111, 122, 122, 130, 131, 135, 137, 139, 140, 159, 160, 167, 185, 186, 190, 193, 251, 251, 258, 260, 320, 320, 320, 323, 328, 335, 343, 346, 499, 500, 532, 534, 712, 713, 786, 794], "ζ = 1/4*": [15, 15, 19, 33, 38, 42, 52, 54, 58, 62, 64, 75, 81, 81, 89, 90, 94, 97, 102, 104, 105, 107, 107, 111, 111, 119, 122, 129, 130, 133, 136, 137, 147, 158, 161, 166, 185, 186, 190, 193, 251, 251, 258, 260, 320, 320, 321, 322, 329, 334, 344, 346, 499, 499, 533, 534, 712, 713, 787, 793], "ζ = 1/2": [27, 27, 29, 29, 33, 33, 52, 52, 57, 57, 71, 71, 82, 82, 86, 86, 96, 96, 105, 105, 107, 107, 110, 110, 114, 114, 124, 124, 130, 130, 137, 137, 153, 153, 164, 164, 186, 186, 191, 191, 251, 251, 259, 259, 320, 320, 322, 322, 331, 331, 345, 345, 499, 499, 533, 533, 712, 712, 790, 790]}}, "density_of_states": {"bin_width_cm-1": 40, "percent_of_modes": [4, 14, 23, 16, 6, 4, 5, 5, 9, 0, 0, 0, 5, 2, 0, 0, 0, 1, 3, 3]}, "mean_frequency_cm-1": 216, "mean_frequency_by_element_cm-1": {"Sr": 102, "Ge": 251, "O": 467, "Se": 129}, "debye_temperature_of_the_mean_frequency_K": 413, "widest_gap_cm-1": 161, "branch_groups": [{"branches": 44, "range_cm-1": [0, 260], "kinetic_energy_percent": {"Se": 51, "Sr": 27, "Ge": 15}}, {"branches": 8, "range_cm-1": [316, 347], "kinetic_energy_percent": {"Ge": 56, "Se": 21, "O": 21}}, {"branches": 4, "range_cm-1": [499, 551], "kinetic_energy_percent": {"O": 81, "Ge": 18}}, {"branches": 4, "range_cm-1": [712, 802], "kinetic_energy_percent": {"O": 92}}], "zero_point_energy_meV_per_atom": 40.1, "vibrational_free_energy_meV_per_atom": {"50 K": 39, "100 K": 34, "200 K": 13, "298 K": -17, "600 K": -152, "1000 K": -388}, "vibrational_entropy_J_per_K_mol_atoms": {"50 K": 5.3, "100 K": 13.5, "200 K": 25.7, "298 K": 34.1, "600 K": 50.3, "1000 K": 62.7}, "isochoric_heat_capacity_J_per_K_mol_atoms": {"50 K": 8.6, "100 K": 14.9, "200 K": 20.0, "298 K": 22.0, "600 K": 24.0, "1000 K": 24.6}, "isochoric_specific_heat_at_298_K_J_per_g_K": 0.33, "mean_on_site_force_constant_N_per_m": {"Sr": 64, "Ge": 366, "O": 256, "Se": 106}, "rms_displacement_along_one_axis_at_298_K_Å": {"Sr": 0.133, "Ge": 0.1, "O": 0.112, "Se": 0.127}, "rms_displacement_along_one_axis_at_0_K_Å": {"Sr": 0.049, "Ge": 0.04, "O": 0.059, "Se": 0.048}, "rms_displacement_by_axis_at_298_K_Å": {"Sr": {"a": 0.13, "b": 0.122, "c": 0.145}, "Ge": {"a": 0.102, "b": 0.097, "c": 0.1}, "O": {"a": 0.11, "b": 0.107, "c": 0.119}, "Se": {"a": 0.136, "b": 0.117, "c": 0.128}}}, "structure": {"cell": {"a": 4.695, "b": 8.38, "c": 12.666}, "sites": [["Sr", "4a", 0.0816, 0.0668, 0.146], ["Ge", "4a", 0.2325, 0.3393, 0.5671], ["O", "4a", 0.0209, 0.82, 0.0384], ["Se", "4a", 0.0777, 0.2502, 0.7297], ["Se", "4a", 0.079, 0.4132, 0.0324]], "relaxed_in": "r²SCAN", "starting_structure": "a calculated one from the Open Quantum Materials Database"}, "ground_state": {"method": "r²SCAN", "program": "dft", "energy_above_hull_meV_per_atom": 0, "magnetic_order": "none"}, "notes_on_the_results": {"notes": ["The zone's boundary is listed only where a wave doubles the cell. The softest mode there has 42% of its kinetic energy on Se, 38% on Sr and 17% on Ge. Sr moves furthest."]}, "run_times": {"this_property": ["r²SCAN single point (20 atoms, 48 k-points): 45 s on 4 vCPUs (AMD EPYC).", "r²SCAN single point, 196 runs: from 12 s (20 atoms, 48 k-points) to 2.1 min (80 atoms, 12 k-points) on 16 vCPUs, summing to 2.5 h.", "r²SCAN DFPT permittivity and Born charges with their ground state (20 atoms, 36 k-points, further k-points of its own for the field's response): 46 s on 16 vCPUs (AMD EPYC).", "phonopy, phonon spectrum and thermal properties from given force constants (20 atoms): 3 s on 4 vCPUs (AMD EPYC).", "phonopy, phonon density of states from given force constants (20 atoms): 2 s on 4 vCPUs (AMD EPYC).", "phonopy, phonon dispersion from given force constants (20 atoms): 2 s on 4 vCPUs (AMD EPYC).", "Together these used 40 vCPU-hours."]}}